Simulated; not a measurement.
{"formula": "TlPbAlF6", "space_group": "Imma", "property": "band gap", "method": {"name": "HSE06, without phonons or spin–orbit coupling, but for the values that name the coupling", "program": "dft", "known_error": "In our tests on ten halides of Tl or Pb, HSE06 without spin–orbit coupling missed the measured gap by 0.3 eV on average, either way."}, "notes": ["The change that spin–orbit coupling makes to the gap is from HSE06 made self-consistent with it.", "In our tests on five halides of Tl or Pb, HSE06's gap with the coupling was 0.4 to 1.0 eV narrower than the measured one.", "Coordinates of k are in the reciprocal axes of the conventional cell."], "values": {"band_gap_eV": 5.6, "gap_type": "direct", "valence_top_at": "zone-boundary point k = (0, 0, 1)", "conduction_bottom_at": "zone-boundary point k = (0, 0, 1)", "least_direct_gap_eV": 5.6, "band_gap_with_spin_orbit_eV": 5.24, "least_direct_gap_with_spin_orbit_eV": 5.24}, "structure": {"cell": {"a": 7.23, "b": 8.09, "c": 9.943}, "sites": [["Tl", "4e", 0, 0.25, 0.5916], ["Pb", "4a", 0, 0, 0], ["Al", "4c", 0.25, 0.25, 0.25], ["F", "4e", 0, 0.25, 0.2046], ["F", "4e", 0, 0.25, 0.869], ["F", "16j", 0.2144, 0.0942, 0.3749]], "relaxed_in": "r²SCAN", "starting_structure": "a calculated one from the Alexandria database"}, "ground_state": {"method": "r²SCAN", "program": "dft", "energy_above_hull_meV_per_atom": 26, "band_gap_eV": 4.7, "band_gap_with_spin_orbit_eV": 4.34, "magnetic_order": "none"}, "notes_on_the_results": {"notes": ["The valence bands are as high at a point near k = (0.67, 0, 0), to within 0.01 eV."]}, "run_times": {"this_property": ["HSE06 single point with band energies, 2 runs (18 atoms): 11 s (16 k-points, bands at 1 k-point) and 32 s (3×3×3 k-mesh, bands at 7 k-points) on 16 vCPUs (Intel Xeon).", "HSE06+SOC single point with band energies (18 atoms, 16 k-points, bands at 1 k-point): 70 s on 16 vCPUs (Intel Xeon).", "Together these used 30 vCPU-minutes."]}}